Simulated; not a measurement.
{"formula": "Hf6NbIn5", "space_group": "Cmmm", "property": "orbital make-up of the electronic states", "method": {"name": "r²SCAN, with Löwdin's projections of the states", "program": "our DFT code", "known_error": "In our tests on 61 crystals, our DFT code and VASP agreed within 0.05 eV on a centre and 1 point on a share nine times in ten, but another choice of orbitals often changes a share by 10 to 60% of itself, and typically moves a centre by 0.1 eV, or by 0.3 for an early metal's d and 0.7 for a metal's p."}, "notes": ["Our DFT code projects the states on free atoms' orbitals, made orthogonal by Löwdin's method, and our own script averages over energy, so counts and shares are approximate.", "A shell's centre is the mean energy of the middle 80% of its filled states, over all its element's atoms, and its marks are the means around their 10% and 90% points. Its count includes its share of the bonds, so a formally empty shell has one too.", "Energies are from the Fermi level, and states are counted down to −17 eV. A shell may have gaps between its marks, so its centre is a mean and needn't be a level. Weight in a distant band can pull a mark far out, and the centre too.", "Densities of states are of both spins, and are converged to about 5%, except beside narrow peaks and in dips. Those at the Fermi level are averaged over about 0.1 eV, so beside a steep edge they take in its tail.", "The rest of the states lies in shells that aren't named, such as most elements' outer s, or in no orbital, as between the atoms. Most metals' empty p shells aren't projected on, so their neighbours' counts and shares take in part of that weight.", "These states are calculated without spin–orbit coupling, which would split Hf 5d and In 5p."], "values": {"filled_shells": {"Hf 5d": {"electrons_per_atom": 3.1, "centre_eV": -1.72, "lower_mark_eV": -5.0, "upper_mark_eV": -0.3}, "Nb 4d": {"electrons_per_atom": 4.3, "centre_eV": -1.46, "lower_mark_eV": -3.6, "upper_mark_eV": -0.4}, "In 5s": {"electrons_per_atom": 1.0, "centre_eV": -6.31, "lower_mark_eV": -8.5, "upper_mark_eV": -3.1}, "In 5p": {"electrons_per_atom": 2.3, "centre_eV": -2.92, "lower_mark_eV": -6.6, "upper_mark_eV": -0.7}}, "states_at_the_fermi_level_per_eV_per_atom": 0.56, "mean_states_per_eV_per_atom_in_ranges_from_the_fermi_level": {"−1.5 to 0 eV": 0.85, "−0.3 to 0 eV": 0.8, "0 to 0.3 eV": 0.63, "0 to 1.5 eV": 0.55}, "shares_at_the_fermi_level_percent": {"Hf 5d": 66, "In 5p": 16, "Nb 4d": 10, "In 5s": 1, "the rest": 6}, "states_at_the_fermi_level_per_eV_per_atom_of_its_element": {"Hf 5d": 0.74, "Nb 4d": 0.68, "In 5s": 0.016, "In 5p": 0.22}}, "structure": {"cell": {"a": 4.403, "b": 13.614, "c": 8.478}, "sites": [["Hf", "4k", 0, 0, 0.2393], ["Hf", "8n", 0, 0.3349, 0.242], ["Nb", "2b", 0.5, 0, 0], ["In", "2c", 0.5, 0, 0.5], ["In", "4i", 0, 0.1621, 0], ["In", "4j", 0, 0.1678, 0.5]], "relaxed_in": "r²SCAN", "starting_structure": "a calculated one from the Alexandria database"}, "ground_state": {"method": "r²SCAN", "program": "our DFT code", "energy_above_hull_meV_per_atom": 23, "magnetic_order": "none"}, "notes_on_the_results": {"notes": ["Within 1.5 eV of the Fermi level the density of states, per eV and atom and averaged over about 0.1 eV, is highest (1.03) at −0.95 eV. It stays above half of that from −2.83 to +0.47 eV, which reaches beyond those 1.5 eV. Within 1.5 eV of the Fermi level it is lowest (0.39) at +0.90 eV."]}, "run_times": {"this_property": ["Our DFT code, r²SCAN single point with density of states (12 atoms, 405 k-points, 2,048-point k-mesh for the density of states): 89 s on 16 vCPUs (Intel Xeon)."]}}